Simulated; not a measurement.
{"material": "amorphous Lu₀.₆Zr₀.₄O₁.₀₃N₀.₄₄ on GaN", "family": "amorphous insulators on GaN and silicon carbide", "design": {"channel": "GaN", "host": "Lu", "guest": "Zr", "share": 0.4, "nitrogen": 0.3}, "what": "one periodic stack of amorphous Lu₀.₆Zr₀.₄O₁.₀₃N₀.₄₄ and GaN(0001), with two interfaces", "formula": "Ga120Lu27Zr18H18N143O51", "method": "Quenched from the melt with the learned potential PET-MAD, and partly relaxed in r²SCAN with the channel's inner planes held. The barriers use this stack's line-up, HSE06 edges for the channel, and dielectric-dependent PBE0 edges for the vibrating glass. The channel is two mirrored halves, whose backs are capped with hydrogen and face each other across a gap.", "check_against_measurements": {"summary": "Barriers for holes were compared with 18 photoemission values from three groups, mostly of simple oxides on GaN. A change of insulator within one group's values was 0.63 eV off, against 1.03 eV for predicting no change, but among the metal oxides alone it was hardly better than predicting no change. Barriers for electrons failed the same check (1.6 eV off, no better than no change), and oxynitrides, the interface's own dipole and the other properties are unchecked.", "properties": {"barrier for holes": {"bar": "missed, with an error in a change of 0.63 eV, where 0.5 was allowed and predicting no change gives 1.03", "least_change_taken_as_resolved": "0.65 eV"}}, "failed": {"barrier for electrons": "an error in a change of 1.63 eV, against a bar of 0.50 and 1.60 for predicting no change"}}, "known_limit": "Against 12 measured cases on GaN and SiC, ten of this method's conduction edges were within about 0.8 eV, as often high as low. MgO's was about 3 eV too low, and that of an oxide of Al and Ti 1.5 eV too high. So a change in the barrier for electrons between insulators was no better than predicting none.", "caveats": ["By our own rule, a cell is partly crystallised if its cations' strongest Bragg peak is over half a perfect crystal's. Glassy ones have 0.15 to 0.4 of it, and some lie between.", "The hybrid's gaps of these glasses can miss those of real films by about 2 eV either way. Silica's is 9.9 eV against a measured 8.9 (Afanas'ev and Stesmans, 2000), and MgO's barriers on GaN are 2.3 eV for holes and 0.1 for electrons, against a measured 1.2 and 2.8 (Supardan and colleagues, 2019)."], "quench_ps": 13.8, "partly_crystallised": false, "strongest_bragg_peak_of_the_cations": 0.308, "barriers_ev": {"electrons": 0.944, "holes": -0.215}, "r2scan_gap_at_one_k_point_ev": 1.671, "largest_force_left_ev_angstrom": 0.032, "structure_from_learned_potential": {"lattice_angstrom": [[9.567, 5.524, 0.0], [-9.567, 5.524, 0.0], [0.0, 0.0, 47.583]], "sites_fractional": [["Ga", 0.0194, 0.5051, 0.5909], ["Ga", 0.1711, 0.8357, 0.5886], ["Ga", 0.9971, 0.9996, 0.5922], ["Ga", 0.1614, 0.3439, 0.5852], ["Ga", 0.317, 0.6522, 0.589], ["Ga", 0.3328, 0.1787, 0.5935], ["Ga", 0.5035, 0.5009, 0.588], ["Ga", 0.6591, 0.8342, 0.5873], ["Ga", 0.4951, 0.0016, 0.5863], ["Ga", 0.6724, 0.3371, 0.5931], ["Ga", 0.832, 0.6694, 0.5889], ["Ga", 0.8261, 0.1626, 0.5922], ["N", 0.1663, 0.6708, 0.5736], ["N", 0.3303, 0.0104, 0.5763], ["N", 0.162, 0.1713, 0.5779], ["N", 0.3382, 0.4993, 0.5742], ["N", 0.487, 0.8262, 0.576], ["N", 0.5058, 0.3358, 0.5772], ["N", 0.666, 0.669, 0.5756], ["N", 0.8309, 0.0003, 0.5772], ["N", 0.6674, 0.1702, 0.5767], ["N", 0.8429, 0.5039, 0.5793], ["N", 0.0008, 0.8365, 0.5769], ["N", 0.9881, 0.3281, 0.5758], ["Ga", 0.1663, 0.6671, 0.5338], ["Ga", 0.3323, 0.0018, 0.5352], ["Ga", 0.1666, 0.1662, 0.5356], ["Ga", 0.3349, 0.5006, 0.5336], ["Ga", 0.4976, 0.8319, 0.5346], ["Ga", 0.5008, 0.3324, 0.5358], ["Ga", 0.6666, 0.6667, 0.5344], ["Ga", 0.8343, 0.0012, 0.5355], ["Ga", 0.6681, 0.1685, 0.5354], ["Ga", 0.8347, 0.4999, 0.5363], ["Ga", 0.0004, 0.8341, 0.5354], ["Ga", 0.9969, 0.3323, 0.5345], ["N", 0.0, 0.5, 0.5216], ["N", 0.1667, 0.8333, 0.5216], ["N", 0.0, 0.0, 0.5216], ["N", 0.1667, 0.3333, 0.5216], ["N", 0.3333, 0.6667, 0.5216], ["N", 0.3333, 0.1667, 0.5216], ["N", 0.5, 0.5, 0.5216], ["N", 0.6667, 0.8333, 0.5216], ["N", 0.5, 0.0, 0.5216], ["N", 0.6667, 0.3333, 0.5216], ["N", 0.8333, 0.6667, 0.5216], ["N", 0.8333, 0.1667, 0.5216], ["Ga", 0.0, 0.5, 0.4805], ["Ga", 0.1667, 0.8333, 0.4805], ["Ga", 0.0, 0.0, 0.4805], ["Ga", 0.1667, 0.3333, 0.4805], ["Ga", 0.3333, 0.6667, 0.4805], ["Ga", 0.3333, 0.1667, 0.4805], ["Ga", 0.5, 0.5, 0.4805], ["Ga", 0.6667, 0.8333, 0.4805], ["Ga", 0.5, 0.0, 0.4805], ["Ga", 0.6667, 0.3333, 0.4805], ["Ga", 0.8333, 0.6667, 0.4805], ["Ga", 0.8333, 0.1667, 0.4805], ["N", 0.1667, 0.6667, 0.467], ["N", 0.3333, 1.0, 0.467], ["N", 0.1667, 0.1667, 0.467], ["N", 0.3333, 0.5, 0.467], ["N", 0.5, 0.8333, 0.467], ["N", 0.5, 0.3333, 0.467], ["N", 0.6667, 0.6667, 0.467], ["N", 0.8333, 1.0, 0.467], ["N", 0.6667, 0.1667, 0.467], ["N", 0.8333, 0.5, 0.467], ["N", 0.0, 0.8333, 0.467], ["N", 1.0, 0.3333, 0.467], ["Ga", 0.1667, 0.6667, 0.4259], ["Ga", 0.3333, 1.0, 0.4259], ["Ga", 0.1667, 0.1667, 0.4259], ["Ga", 0.3333, 0.5, 0.4259], ["Ga", 0.5, 0.8333, 0.4259], ["Ga", 0.5, 0.3333, 0.4259], ["Ga", 0.6667, 0.6667, 0.4259], ["Ga", 0.8333, 1.0, 0.4259], ["Ga", 0.6667, 0.1667, 0.4259], ["Ga", 0.8333, 0.5, 0.4259], ["Ga", 0.0, 0.8333, 0.4259], ["Ga", 1.0, 0.3333, 0.4259], ["N", 0.0, 0.5, 0.4125], ["N", 0.1667, 0.8333, 0.4125], ["N", 0.0, 0.0, 0.4125], ["N", 0.1667, 0.3333, 0.4125], ["N", 0.3333, 0.6667, 0.4125], ["N", 0.3333, 0.1667, 0.4125], ["N", 0.5, 0.5, 0.4125], ["N", 0.6667, 0.8333, 0.4125], ["N", 0.5, 0.0, 0.4125], ["N", 0.6667, 0.3333, 0.4125], ["N", 0.8333, 0.6667, 0.4125], ["N", 0.8333, 0.1667, 0.4125], ["Ga", 0.0, 0.5, 0.3713], ["Ga", 0.1667, 0.8333, 0.3713], ["Ga", 0.0, 0.0, 0.3713], ["Ga", 0.1667, 0.3333, 0.3713], ["Ga", 0.3333, 0.6667, 0.3713], ["Ga", 0.3333, 0.1667, 0.3713], ["Ga", 0.5, 0.5, 0.3713], ["Ga", 0.6667, 0.8333, 0.3713], ["Ga", 0.5, 0.0, 0.3713], ["Ga", 0.6667, 0.3333, 0.3713], ["Ga", 0.8333, 0.6667, 0.3713], ["Ga", 0.8333, 0.1667, 0.3713], ["N", 0.1667, 0.6667, 0.3579], ["N", 0.3333, 1.0, 0.3579], ["N", 0.1667, 0.1667, 0.3579], ["N", 0.3333, 0.5, 0.3579], ["N", 0.5, 0.8333, 0.3579], ["N", 0.5, 0.3333, 0.3579], ["N", 0.6667, 0.6667, 0.3579], ["N", 0.8333, 1.0, 0.3579], ["N", 0.6667, 0.1667, 0.3579], ["N", 0.8333, 0.5, 0.3579], ["N", 0.0, 0.8333, 0.3579], ["N", 1.0, 0.3333, 0.3579], ["H", 0.3333, 1.0, 0.3364], ["H", 0.1667, 0.1667, 0.3364], ["H", 0.3333, 0.5, 0.3364], ["H", 0.5, 0.8333, 0.3364], ["H", 0.6667, 0.6667, 0.3364], ["H", 0.6667, 0.1667, 0.3364], ["H", 0.8333, 0.5, 0.3364], ["H", 0.0, 0.8333, 0.3364], ["H", 1.0, 0.3333, 0.3364], ["Ga", 0.0012, 0.5051, 0.9973], ["Ga", 0.1674, 0.8368, 0.0002], ["Ga", 0.0021, 0.0025, 0.0005], ["Ga", 0.1693, 0.3382, 0.0074], ["Ga", 0.3333, 0.6711, 0.9995], ["Ga", 0.3397, 0.1744, 0.0017], ["Ga", 0.5055, 0.506, 0.0005], ["Ga", 0.671, 0.8388, 0.0005], ["Ga", 0.5027, 0.0045, 0.0013], ["Ga", 0.6669, 0.3351, 0.997], ["Ga", 0.8344, 0.6681, 0.0006], ["Ga", 0.8416, 0.1759, 0.9987], ["N", 0.1668, 0.6694, 0.0132], ["N", 0.3346, 0.0038, 0.014], ["N", 0.1687, 0.1699, 0.0136], ["N", 0.3362, 0.5061, 0.0135], ["N", 0.5012, 0.8354, 0.0134], ["N", 0.5045, 0.3391, 0.0142], ["N", 0.6708, 0.6731, 0.0137], ["N", 0.8381, 0.0079, 0.0132], ["N", 0.6727, 0.171, 0.0122], ["N", 0.8349, 0.5009, 0.0128], ["N", 0.0012, 0.8365, 0.0139], ["N", 0.0034, 0.3411, 0.0137], ["Ga", 0.1661, 0.6665, 0.0541], ["Ga", 0.3333, 0.9998, 0.0549], ["Ga", 0.1668, 0.1653, 0.0556], ["Ga", 0.3358, 0.5029, 0.0554], ["Ga", 0.5002, 0.8335, 0.0545], ["Ga", 0.5018, 0.3344, 0.0547], ["Ga", 0.6679, 0.6678, 0.0547], ["Ga", 0.8338, 0.0013, 0.0544], ["Ga", 0.6678, 0.1681, 0.0539], ["Ga", 0.8334, 0.4996, 0.0538], ["Ga", 0.0, 0.8331, 0.0547], ["Ga", 0.9982, 0.3345, 0.0552], ["N", 0.0, 0.5, 0.068], ["N", 0.1667, 0.8333, 0.068], ["N", 0.0, 0.0, 0.068], ["N", 0.1667, 0.3333, 0.068], ["N", 0.3333, 0.6667, 0.068], ["N", 0.3333, 0.1667, 0.068], ["N", 0.5, 0.5, 0.068], ["N", 0.6667, 0.8333, 0.068], ["N", 0.5, 0.0, 0.068], ["N", 0.6667, 0.3333, 0.068], ["N", 0.8333, 0.6667, 0.068], ["N", 0.8333, 0.1667, 0.068], ["Ga", 0.0, 0.5, 0.1092], ["Ga", 0.1667, 0.8333, 0.1092], ["Ga", 0.0, 0.0, 0.1092], ["Ga", 0.1667, 0.3333, 0.1092], ["Ga", 0.3333, 0.6667, 0.1092], ["Ga", 0.3333, 0.1667, 0.1092], ["Ga", 0.5, 0.5, 0.1092], ["Ga", 0.6667, 0.8333, 0.1092], ["Ga", 0.5, 0.0, 0.1092], ["Ga", 0.6667, 0.3333, 0.1092], ["Ga", 0.8333, 0.6667, 0.1092], ["Ga", 0.8333, 0.1667, 0.1092], ["N", 0.1667, 0.6667, 0.1226], ["N", 0.3333, 1.0, 0.1226], ["N", 0.1667, 0.1667, 0.1226], ["N", 0.3333, 0.5, 0.1226], ["N", 0.5, 0.8333, 0.1226], ["N", 0.5, 0.3333, 0.1226], ["N", 0.6667, 0.6667, 0.1226], ["N", 0.8333, 1.0, 0.1226], ["N", 0.6667, 0.1667, 0.1226], ["N", 0.8333, 0.5, 0.1226], ["N", 0.0, 0.8333, 0.1226], ["N", 1.0, 0.3333, 0.1226], ["Ga", 0.1667, 0.6667, 0.1637], ["Ga", 0.3333, 1.0, 0.1637], ["Ga", 0.1667, 0.1667, 0.1637], ["Ga", 0.3333, 0.5, 0.1637], ["Ga", 0.5, 0.8333, 0.1637], ["Ga", 0.5, 0.3333, 0.1637], ["Ga", 0.6667, 0.6667, 0.1637], ["Ga", 0.8333, 1.0, 0.1637], ["Ga", 0.6667, 0.1667, 0.1637], ["Ga", 0.8333, 0.5, 0.1637], ["Ga", 0.0, 0.8333, 0.1637], ["Ga", 1.0, 0.3333, 0.1637], ["N", 0.0, 0.5, 0.1772], ["N", 0.1667, 0.8333, 0.1772], ["N", 0.0, 0.0, 0.1772], ["N", 0.1667, 0.3333, 0.1772], ["N", 0.3333, 0.6667, 0.1772], ["N", 0.3333, 0.1667, 0.1772], ["N", 0.5, 0.5, 0.1772], ["N", 0.6667, 0.8333, 0.1772], ["N", 0.5, 0.0, 0.1772], ["N", 0.6667, 0.3333, 0.1772], ["N", 0.8333, 0.6667, 0.1772], ["N", 0.8333, 0.1667, 0.1772], ["Ga", 0.0, 0.5, 0.2183], ["Ga", 0.1667, 0.8333, 0.2183], ["Ga", 0.0, 0.0, 0.2183], ["Ga", 0.1667, 0.3333, 0.2183], ["Ga", 0.3333, 0.6667, 0.2183], ["Ga", 0.3333, 0.1667, 0.2183], ["Ga", 0.5, 0.5, 0.2183], ["Ga", 0.6667, 0.8333, 0.2183], ["Ga", 0.5, 0.0, 0.2183], ["Ga", 0.6667, 0.3333, 0.2183], ["Ga", 0.8333, 0.6667, 0.2183], ["Ga", 0.8333, 0.1667, 0.2183], ["N", 0.1667, 0.6667, 0.2318], ["N", 0.3333, 1.0, 0.2318], ["N", 0.1667, 0.1667, 0.2318], ["N", 0.3333, 0.5, 0.2318], ["N", 0.5, 0.8333, 0.2318], ["N", 0.5, 0.3333, 0.2318], ["N", 0.6667, 0.6667, 0.2318], ["N", 0.8333, 1.0, 0.2318], ["N", 0.6667, 0.1667, 0.2318], ["N", 0.8333, 0.5, 0.2318], ["N", 0.0, 0.8333, 0.2318], ["N", 1.0, 0.3333, 0.2318], ["H", 0.3333, 1.0, 0.2532], ["H", 0.1667, 0.1667, 0.2532], ["H", 0.3333, 0.5, 0.2532], ["H", 0.5, 0.8333, 0.2532], ["H", 0.6667, 0.6667, 0.2532], ["H", 0.6667, 0.1667, 0.2532], ["H", 0.8333, 0.5, 0.2532], ["H", 0.0, 0.8333, 0.2532], ["H", 1.0, 0.3333, 0.2532], ["O", 0.7633, 0.1095, 0.6833], ["Lu", 0.9559, 0.1014, 0.661], ["N", 0.793, 0.4032, 0.7122], ["Lu", 0.8204, 0.9418, 0.8153], ["N", 0.8438, 0.1701, 0.7479], ["O", 0.9882, 0.7761, 0.7305], ["O", 0.3395, 0.8559, 0.9137], ["N", 0.9668, 0.5362, 0.7647], ["O", 0.3455, 0.5568, 0.6736], ["O", 0.8871, 0.8859, 0.9073], ["N", 0.9929, 0.607, 0.6653], ["N", 0.0257, 0.163, 0.8074], ["O", 0.4064, 0.0379, 0.7983], ["O", 0.3474, 0.1818, 0.9627], ["Lu", 0.3864, 0.9864, 0.8761], ["O", 0.9986, 0.9964, 0.9615], ["O", 0.0953, 0.8821, 0.7916], ["Lu", 0.777, 0.3124, 0.668], ["N", 0.179, 0.5108, 0.6192], ["Lu", 0.9871, 0.6033, 0.71], ["O", 0.6788, 0.8687, 0.9622], ["O", 0.6321, 0.833, 0.6261], ["O", 0.1991, 0.2627, 0.8535], ["O", 0.8002, 0.096, 0.8426], ["O", 0.309, 0.3375, 0.919], ["Zr", 0.0058, 0.2448, 0.8463], ["Lu", 0.6075, 0.096, 0.8186], ["O", 0.6195, 0.909, 0.7994], ["N", 0.2787, 0.6545, 0.7986], ["Zr", 0.9173, 0.7485, 0.7707], ["O", 0.5015, 0.0096, 0.6247], ["O", 0.32, 0.0083, 0.7287], ["Lu", 0.4448, 0.7238, 0.7039], ["Zr", 0.7731, 0.0166, 0.7189], ["O", 0.4663, 0.1541, 0.9105], ["N", 0.6682, 0.0115, 0.9095], ["Zr", 0.0041, 0.3487, 0.9264], ["O", 0.9979, 0.4207, 0.8408], ["N", 0.7446, 0.325, 0.7995], ["Lu", 0.3293, 0.4667, 0.7844], ["O", 0.5801, 0.3011, 0.7535], ["O", 0.4114, 0.3424, 0.7], ["O", 0.1472, 0.9358, 0.6747], ["O", 0.6542, 0.478, 0.9111], ["Zr", 0.9228, 0.4994, 0.8075], ["O", 0.4982, 0.5136, 0.6288], ["Zr", 0.4891, 0.3739, 0.9366], ["Lu", 0.2645, 0.4008, 0.7117], ["Lu", 0.0105, 0.5459, 0.8774], ["O", 0.6583, 0.5548, 0.679], ["N", 0.3329, 0.209, 0.633], ["Lu", 0.2078, 0.6579, 0.657], ["O", 0.3298, 0.684, 0.9604], ["O", 0.8124, 0.6964, 0.6281], ["O", 0.1674, 0.134, 0.7475], ["O", 0.8976, 0.2057, 0.9602], ["O", 0.0538, 0.7083, 0.8469], ["O", 0.227, 0.989, 0.8517], ["Lu", 0.3381, 0.0174, 0.6491], ["Zr", 0.8099, 0.4968, 0.9356], ["Zr", 0.013, 0.7866, 0.6478], ["N", 0.6576, 0.3442, 0.9581], ["Zr", 0.9905, 0.8337, 0.9375], ["Lu", 0.3685, 0.1462, 0.7653], ["N", 0.4193, 0.5842, 0.7404], ["Zr", 0.4816, 0.024, 0.7081], ["Zr", 0.0303, 0.1877, 0.7643], ["N", 0.1631, 0.8437, 0.9599], ["N", 0.3733, 0.3, 0.7957], ["O", 0.1238, 0.2876, 0.6743], ["O", 0.196, 0.6318, 0.7106], ["N", 0.1852, 0.815, 0.6279], ["Lu", 0.8458, 0.0215, 0.9381], ["Lu", 0.7837, 0.9575, 0.8777], ["N", 0.8571, 0.3736, 0.9053], ["Zr", 0.1686, 0.677, 0.9366], ["Lu", 0.1154, 0.9811, 0.7155], ["Lu", 0.2032, 0.1332, 0.8212], ["O", 0.6878, 0.3577, 0.632], ["N", 0.4132, 0.8762, 0.6763], ["Lu", 0.4825, 0.743, 0.8262], ["O", 0.6454, 0.8201, 0.6794], ["N", 0.0084, 0.5053, 0.9572], ["Lu", 0.1761, 0.1842, 0.8947], ["O", 0.5897, 0.1534, 0.8619], ["O", 0.9396, 0.0062, 0.702], ["Zr", 0.6093, 0.968, 0.6525], ["N", 0.1495, 0.3861, 0.7548], ["O", 0.8357, 0.8807, 0.7714], ["N", 0.9835, 0.1913, 0.8971], ["N", 0.5683, 0.9102, 0.731], ["Lu", 0.5163, 0.3415, 0.6577], ["O", 0.991, 0.9824, 0.6312], ["O", 0.4843, 0.9979, 0.962], ["Zr", 0.3333, 0.0201, 0.9413], ["Lu", 0.2426, 0.8343, 0.8143], ["Zr", 0.6497, 0.6804, 0.6507], ["Lu", 0.5091, 0.8511, 0.9383], ["Lu", 0.2735, 0.3987, 0.6429], ["O", 0.8163, 0.1503, 0.6324], ["Lu", 0.1894, 0.597, 0.756], ["O", 0.5023, 0.5139, 0.9629], ["O", 0.6967, 0.6005, 0.7554], ["O", 0.5365, 0.6114, 0.7995], ["Zr", 0.0395, 0.8531, 0.8726], ["Zr", 0.7949, 0.3298, 0.7522], ["O", 0.6712, 0.8049, 0.8485], ["Lu", 0.6149, 0.4552, 0.7199], ["O", 0.4174, 0.8794, 0.8435], ["O", 0.9646, 0.9601, 0.8516], ["N", 0.5456, 0.1751, 0.6775], ["O", 0.1716, 0.988, 0.9074], ["Lu", 0.601, 0.7493, 0.7637], ["N", 0.0052, 0.6975, 0.9076], ["O", 0.1481, 0.5309, 0.9058], ["Lu", 0.6132, 0.4522, 0.7914], ["O", 0.8279, 0.6163, 0.8059], ["O", 0.8465, 0.6743, 0.9611], ["Zr", 0.6657, 0.1924, 0.9011]]}, "structure_after_r2scan": {"lattice_angstrom": [[9.567, 5.524, 0.0], [-9.567, 5.524, 0.0], [0.0, 0.0, 47.583]], "sites_fractional": [["Ga", 0.0162, 0.4993, 0.5904], ["Ga", 0.1675, 0.8284, 0.5886], ["Ga", 0.9965, 0.9958, 0.5918], ["Ga", 0.1613, 0.3456, 0.5865], ["Ga", 0.3176, 0.6471, 0.5887], ["Ga", 0.3317, 0.1733, 0.5935], ["Ga", 0.5004, 0.4961, 0.5882], ["Ga", 0.6597, 0.8309, 0.588], ["Ga", 0.4938, 0.9955, 0.5866], ["Ga", 0.6707, 0.3318, 0.5933], ["Ga", 0.8302, 0.6657, 0.589], ["Ga", 0.8264, 0.1597, 0.5927], ["N", 0.1659, 0.6647, 0.5736], ["N", 0.3286, 0.004, 0.5763], ["N", 0.1616, 0.1706, 0.5782], ["N", 0.3384, 0.4962, 0.5735], ["N", 0.4882, 0.8223, 0.5758], ["N", 0.5052, 0.3323, 0.5772], ["N", 0.6644, 0.665, 0.5758], ["N", 0.8301, 0.9972, 0.5771], ["N", 0.6655, 0.1649, 0.577], ["N", 0.8404, 0.5, 0.5791], ["N", 0.999, 0.8319, 0.5764], ["N", 0.9864, 0.3241, 0.5753], ["Ga", 0.1664, 0.6666, 0.5339], ["Ga", 0.3322, 0.0013, 0.5354], ["Ga", 0.1663, 0.1667, 0.5362], ["Ga", 0.3348, 0.5002, 0.5336], ["Ga", 0.4979, 0.8312, 0.5349], ["Ga", 0.5008, 0.3322, 0.536], ["Ga", 0.6663, 0.6663, 0.5348], ["Ga", 0.8339, 0.0009, 0.5358], ["Ga", 0.6679, 0.1678, 0.5359], ["Ga", 0.8345, 0.4994, 0.5365], ["Ga", 1.0, 0.8336, 0.5355], ["Ga", 0.997, 0.3317, 0.5346], ["N", 0.0, 0.5, 0.5216], ["N", 0.1667, 0.8333, 0.5216], ["N", 0.0, 0.0, 0.5216], ["N", 0.1667, 0.3333, 0.5216], ["N", 0.3333, 0.6667, 0.5216], ["N", 0.3333, 0.1667, 0.5216], ["N", 0.5, 0.5, 0.5216], ["N", 0.6667, 0.8333, 0.5216], ["N", 0.5, 0.0, 0.5216], ["N", 0.6667, 0.3333, 0.5216], ["N", 0.8333, 0.6667, 0.5216], ["N", 0.8333, 0.1667, 0.5216], ["Ga", 0.0, 0.5, 0.4805], ["Ga", 0.1667, 0.8333, 0.4805], ["Ga", 0.0, 0.0, 0.4805], ["Ga", 0.1667, 0.3333, 0.4805], ["Ga", 0.3333, 0.6667, 0.4805], ["Ga", 0.3333, 0.1667, 0.4805], ["Ga", 0.5, 0.5, 0.4805], ["Ga", 0.6667, 0.8333, 0.4805], ["Ga", 0.5, 0.0, 0.4805], ["Ga", 0.6667, 0.3333, 0.4805], ["Ga", 0.8333, 0.6667, 0.4805], ["Ga", 0.8333, 0.1667, 0.4805], ["N", 0.1667, 0.6667, 0.467], ["N", 0.3333, 1.0, 0.467], ["N", 0.1667, 0.1667, 0.467], ["N", 0.3333, 0.5, 0.467], ["N", 0.5, 0.8333, 0.467], ["N", 0.5, 0.3333, 0.467], ["N", 0.6667, 0.6667, 0.467], ["N", 0.8333, 1.0, 0.467], ["N", 0.6667, 0.1667, 0.467], ["N", 0.8333, 0.5, 0.467], ["N", 0.0, 0.8333, 0.467], ["N", 1.0, 0.3333, 0.467], ["Ga", 0.1667, 0.6667, 0.4259], ["Ga", 0.3333, 1.0, 0.4259], ["Ga", 0.1667, 0.1667, 0.4259], ["Ga", 0.3333, 0.5, 0.4259], ["Ga", 0.5, 0.8333, 0.4259], ["Ga", 0.5, 0.3333, 0.4259], ["Ga", 0.6667, 0.6667, 0.4259], ["Ga", 0.8333, 1.0, 0.4259], ["Ga", 0.6667, 0.1667, 0.4259], ["Ga", 0.8333, 0.5, 0.4259], ["Ga", 0.0, 0.8333, 0.4259], ["Ga", 1.0, 0.3333, 0.4259], ["N", 0.0, 0.5, 0.4125], ["N", 0.1667, 0.8333, 0.4125], ["N", 0.0, 0.0, 0.4125], ["N", 0.1667, 0.3333, 0.4125], ["N", 0.3333, 0.6667, 0.4125], ["N", 0.3333, 0.1667, 0.4125], ["N", 0.5, 0.5, 0.4125], ["N", 0.6667, 0.8333, 0.4125], ["N", 0.5, 0.0, 0.4125], ["N", 0.6667, 0.3333, 0.4125], ["N", 0.8333, 0.6667, 0.4125], ["N", 0.8333, 0.1667, 0.4125], ["Ga", 0.0, 0.5, 0.3713], ["Ga", 0.1667, 0.8333, 0.3713], ["Ga", 0.0, 0.0, 0.3713], ["Ga", 0.1667, 0.3333, 0.3713], ["Ga", 0.3333, 0.6667, 0.3713], ["Ga", 0.3333, 0.1667, 0.3713], ["Ga", 0.5, 0.5, 0.3713], ["Ga", 0.6667, 0.8333, 0.3713], ["Ga", 0.5, 0.0, 0.3713], ["Ga", 0.6667, 0.3333, 0.3713], ["Ga", 0.8333, 0.6667, 0.3713], ["Ga", 0.8333, 0.1667, 0.3713], ["N", 0.1667, 0.6667, 0.3579], ["N", 0.3333, 1.0, 0.3579], ["N", 0.1667, 0.1667, 0.3579], ["N", 0.3333, 0.5, 0.3579], ["N", 0.5, 0.8333, 0.3579], ["N", 0.5, 0.3333, 0.3579], ["N", 0.6667, 0.6667, 0.3579], ["N", 0.8333, 1.0, 0.3579], ["N", 0.6667, 0.1667, 0.3579], ["N", 0.8333, 0.5, 0.3579], ["N", 0.0, 0.8333, 0.3579], ["N", 1.0, 0.3333, 0.3579], ["H", 0.3333, 1.0, 0.3364], ["H", 0.1667, 0.1667, 0.3364], ["H", 0.3333, 0.5, 0.3364], ["H", 0.5, 0.8333, 0.3364], ["H", 0.6667, 0.6667, 0.3364], ["H", 0.6667, 0.1667, 0.3364], ["H", 0.8333, 0.5, 0.3364], ["H", 0.0, 0.8333, 0.3364], ["H", 1.0, 0.3333, 0.3364], ["Ga", 0.0004, 0.5022, 0.997], ["Ga", 0.1676, 0.8345, 0.9995], ["Ga", 0.0013, 0.0, 0.0001], ["Ga", 0.1688, 0.3364, 0.0071], ["Ga", 0.3328, 0.6687, 0.9997], ["Ga", 0.3393, 0.172, 0.001], ["Ga", 0.5036, 0.5037, 0.0003], ["Ga", 0.6707, 0.8365, 0.0003], ["Ga", 0.5028, 0.0018, 0.0009], ["Ga", 0.6661, 0.3344, 0.9973], ["Ga", 0.8345, 0.6657, 0.0004], ["Ga", 0.8407, 0.1727, 0.9985], ["N", 0.1663, 0.6674, 0.0132], ["N", 0.3351, 0.0024, 0.0137], ["N", 0.1686, 0.168, 0.0133], ["N", 0.3354, 0.5041, 0.0139], ["N", 0.5013, 0.8334, 0.0135], ["N", 0.5025, 0.337, 0.0143], ["N", 0.6703, 0.6703, 0.0135], ["N", 0.8377, 0.0055, 0.0133], ["N", 0.6721, 0.1691, 0.0122], ["N", 0.8349, 0.4995, 0.0131], ["N", 0.0013, 0.8347, 0.0137], ["N", 0.0024, 0.3381, 0.0137], ["Ga", 0.1658, 0.6664, 0.0539], ["Ga", 0.3332, 0.9996, 0.0545], ["Ga", 0.1669, 0.165, 0.0552], ["Ga", 0.3355, 0.5026, 0.0553], ["Ga", 0.5002, 0.8334, 0.0544], ["Ga", 0.5013, 0.334, 0.0545], ["Ga", 0.6678, 0.6674, 0.0544], ["Ga", 0.8337, 0.001, 0.0542], ["Ga", 0.6676, 0.1678, 0.0537], ["Ga", 0.8334, 0.4995, 0.0538], ["Ga", 0.0001, 0.8328, 0.0544], ["Ga", 0.9981, 0.3344, 0.055], ["N", 0.0, 0.5, 0.068], ["N", 0.1667, 0.8333, 0.068], ["N", 0.0, 0.0, 0.068], ["N", 0.1667, 0.3333, 0.068], ["N", 0.3333, 0.6667, 0.068], ["N", 0.3333, 0.1667, 0.068], ["N", 0.5, 0.5, 0.068], ["N", 0.6667, 0.8333, 0.068], ["N", 0.5, 0.0, 0.068], ["N", 0.6667, 0.3333, 0.068], ["N", 0.8333, 0.6667, 0.068], ["N", 0.8333, 0.1667, 0.068], ["Ga", 0.0, 0.5, 0.1092], ["Ga", 0.1667, 0.8333, 0.1092], ["Ga", 0.0, 0.0, 0.1092], ["Ga", 0.1667, 0.3333, 0.1092], ["Ga", 0.3333, 0.6667, 0.1092], ["Ga", 0.3333, 0.1667, 0.1092], ["Ga", 0.5, 0.5, 0.1092], ["Ga", 0.6667, 0.8333, 0.1092], ["Ga", 0.5, 0.0, 0.1092], ["Ga", 0.6667, 0.3333, 0.1092], ["Ga", 0.8333, 0.6667, 0.1092], ["Ga", 0.8333, 0.1667, 0.1092], ["N", 0.1667, 0.6667, 0.1226], ["N", 0.3333, 1.0, 0.1226], ["N", 0.1667, 0.1667, 0.1226], ["N", 0.3333, 0.5, 0.1226], ["N", 0.5, 0.8333, 0.1226], ["N", 0.5, 0.3333, 0.1226], ["N", 0.6667, 0.6667, 0.1226], ["N", 0.8333, 1.0, 0.1226], ["N", 0.6667, 0.1667, 0.1226], ["N", 0.8333, 0.5, 0.1226], ["N", 0.0, 0.8333, 0.1226], ["N", 1.0, 0.3333, 0.1226], ["Ga", 0.1667, 0.6667, 0.1637], ["Ga", 0.3333, 1.0, 0.1637], ["Ga", 0.1667, 0.1667, 0.1637], ["Ga", 0.3333, 0.5, 0.1637], ["Ga", 0.5, 0.8333, 0.1637], ["Ga", 0.5, 0.3333, 0.1637], ["Ga", 0.6667, 0.6667, 0.1637], ["Ga", 0.8333, 1.0, 0.1637], ["Ga", 0.6667, 0.1667, 0.1637], ["Ga", 0.8333, 0.5, 0.1637], ["Ga", 0.0, 0.8333, 0.1637], ["Ga", 1.0, 0.3333, 0.1637], ["N", 0.0, 0.5, 0.1772], ["N", 0.1667, 0.8333, 0.1772], ["N", 0.0, 0.0, 0.1772], ["N", 0.1667, 0.3333, 0.1772], ["N", 0.3333, 0.6667, 0.1772], ["N", 0.3333, 0.1667, 0.1772], ["N", 0.5, 0.5, 0.1772], ["N", 0.6667, 0.8333, 0.1772], ["N", 0.5, 0.0, 0.1772], ["N", 0.6667, 0.3333, 0.1772], ["N", 0.8333, 0.6667, 0.1772], ["N", 0.8333, 0.1667, 0.1772], ["Ga", 0.0, 0.5, 0.2183], ["Ga", 0.1667, 0.8333, 0.2183], ["Ga", 0.0, 0.0, 0.2183], ["Ga", 0.1667, 0.3333, 0.2183], ["Ga", 0.3333, 0.6667, 0.2183], ["Ga", 0.3333, 0.1667, 0.2183], ["Ga", 0.5, 0.5, 0.2183], ["Ga", 0.6667, 0.8333, 0.2183], ["Ga", 0.5, 0.0, 0.2183], ["Ga", 0.6667, 0.3333, 0.2183], ["Ga", 0.8333, 0.6667, 0.2183], ["Ga", 0.8333, 0.1667, 0.2183], ["N", 0.1667, 0.6667, 0.2318], ["N", 0.3333, 1.0, 0.2318], ["N", 0.1667, 0.1667, 0.2318], ["N", 0.3333, 0.5, 0.2318], ["N", 0.5, 0.8333, 0.2318], ["N", 0.5, 0.3333, 0.2318], ["N", 0.6667, 0.6667, 0.2318], ["N", 0.8333, 1.0, 0.2318], ["N", 0.6667, 0.1667, 0.2318], ["N", 0.8333, 0.5, 0.2318], ["N", 0.0, 0.8333, 0.2318], ["N", 1.0, 0.3333, 0.2318], ["H", 0.3333, 1.0, 0.2532], ["H", 0.1667, 0.1667, 0.2532], ["H", 0.3333, 0.5, 0.2532], ["H", 0.5, 0.8333, 0.2532], ["H", 0.6667, 0.6667, 0.2532], ["H", 0.6667, 0.1667, 0.2532], ["H", 0.8333, 0.5, 0.2532], ["H", 0.0, 0.8333, 0.2532], ["H", 1.0, 0.3333, 0.2532], ["O", 0.7519, 0.0782, 0.6827], ["Lu", 0.9369, 0.0733, 0.6608], ["N", 0.7793, 0.377, 0.7113], ["Lu", 0.8136, 0.9205, 0.8143], ["N", 0.8296, 0.1504, 0.7469], ["O", 0.9758, 0.7521, 0.7308], ["O", 0.3376, 0.8433, 0.9137], ["N", 0.9444, 0.5154, 0.7654], ["O", 0.3195, 0.5266, 0.6744], ["O", 0.8944, 0.8806, 0.9071], ["N", 0.9873, 0.5913, 0.6657], ["N", 0.0096, 0.1405, 0.807], ["O", 0.3977, 0.0153, 0.7966], ["O", 0.3456, 0.1735, 0.9621], ["Lu", 0.3815, 0.9722, 0.8759], ["O", 0.9985, 0.9908, 0.9613], ["O", 0.0852, 0.8671, 0.7913], ["Lu", 0.7664, 0.2805, 0.6679], ["N", 0.1775, 0.4926, 0.6181], ["Lu", 0.9721, 0.5784, 0.7099], ["O", 0.6784, 0.8613, 0.9622], ["O", 0.635, 0.8247, 0.6267], ["O", 0.181, 0.2366, 0.8538], ["O", 0.7888, 0.0708, 0.8435], ["O", 0.311, 0.3271, 0.9168], ["Zr", 0.9911, 0.223, 0.8462], ["Lu", 0.5951, 0.0707, 0.8171], ["O", 0.6115, 0.8865, 0.7991], ["N", 0.2696, 0.6377, 0.7984], ["Zr", 0.9065, 0.7211, 0.7711], ["O", 0.4867, 0.9813, 0.6246], ["O", 0.2992, 0.9846, 0.7289], ["Lu", 0.4196, 0.6845, 0.7056], ["Zr", 0.7557, 0.9886, 0.7195], ["O", 0.4771, 0.1411, 0.91], ["N", 0.6622, 0.9888, 0.9081], ["Zr", 0.9971, 0.3382, 0.9265], ["O", 0.9815, 0.3983, 0.8412], ["N", 0.7223, 0.2983, 0.799], ["Lu", 0.3176, 0.443, 0.7838], ["O", 0.5619, 0.2864, 0.7527], ["O", 0.3969, 0.3121, 0.6974], ["O", 0.1355, 0.9214, 0.6745], ["O", 0.6513, 0.4811, 0.912], ["Zr", 0.8989, 0.4698, 0.8082], ["O", 0.4874, 0.4995, 0.6286], ["Zr", 0.4867, 0.3708, 0.9369], ["Lu", 0.2411, 0.3497, 0.7138], ["Lu", 0.0071, 0.5318, 0.8774], ["O", 0.6464, 0.5364, 0.6795], ["N", 0.3321, 0.1937, 0.6329], ["Lu", 0.1977, 0.6355, 0.6568], ["O", 0.3268, 0.675, 0.9608], ["O", 0.8056, 0.6806, 0.6282], ["O", 0.158, 0.1395, 0.7408], ["O", 0.8934, 0.1959, 0.9602], ["O", 0.0508, 0.6957, 0.8475], ["O", 0.2223, 0.9732, 0.8513], ["Lu", 0.3239, 0.9966, 0.6486], ["Zr", 0.8047, 0.4894, 0.9351], ["Zr", 0.0017, 0.7655, 0.6484], ["N", 0.6535, 0.3451, 0.9589], ["Zr", 0.9932, 0.8271, 0.9379], ["Lu", 0.3571, 0.1261, 0.7648], ["N", 0.4271, 0.5383, 0.7381], ["Zr", 0.4551, 0.9874, 0.7084], ["Zr", 0.0146, 0.1716, 0.7638], ["N", 0.1668, 0.8384, 0.9595], ["N", 0.3557, 0.274, 0.7955], ["O", 0.1085, 0.2525, 0.6752], ["O", 0.1852, 0.6138, 0.7133], ["N", 0.1708, 0.7934, 0.6273], ["Lu", 0.8452, 0.0138, 0.9372], ["Lu", 0.772, 0.926, 0.8769], ["N", 0.8488, 0.3626, 0.9054], ["Zr", 0.167, 0.6667, 0.9367], ["Lu", 0.095, 0.9565, 0.7152], ["Lu", 0.1878, 0.1092, 0.8212], ["O", 0.685, 0.3412, 0.6321], ["N", 0.3896, 0.8416, 0.676], ["Lu", 0.4719, 0.7221, 0.826], ["O", 0.6167, 0.7869, 0.6794], ["N", 0.0053, 0.497, 0.9573], ["Lu", 0.1651, 0.168, 0.8953], ["O", 0.5825, 0.1352, 0.8598], ["O", 0.9107, 0.9643, 0.701], ["Zr", 0.5858, 0.9399, 0.6546], ["N", 0.1348, 0.3705, 0.756], ["O", 0.8265, 0.8596, 0.7703], ["N", 0.9736, 0.1798, 0.8979], ["N", 0.549, 0.882, 0.7304], ["Lu", 0.5129, 0.3174, 0.6588], ["O", 0.9858, 0.9685, 0.6301], ["O", 0.4851, 0.9887, 0.962], ["Zr", 0.338, 0.0143, 0.9406], ["Lu", 0.2339, 0.8158, 0.8142], ["Zr", 0.6387, 0.6609, 0.6509], ["Lu", 0.5071, 0.838, 0.9381], ["Lu", 0.2626, 0.3713, 0.6448], ["O", 0.8227, 0.1509, 0.6323], ["Lu", 0.1627, 0.5749, 0.758], ["O", 0.4891, 0.5072, 0.9628], ["O", 0.6931, 0.5839, 0.7574], ["O", 0.5219, 0.5867, 0.7996], ["Zr", 0.0372, 0.8388, 0.8729], ["Zr", 0.7746, 0.3081, 0.7509], ["O", 0.6608, 0.7776, 0.8476], ["Lu", 0.5824, 0.4497, 0.7212], ["O", 0.4088, 0.8619, 0.843], ["O", 0.9547, 0.9364, 0.8509], ["N", 0.5353, 0.1349, 0.676], ["O", 0.1775, 0.9792, 0.9073], ["Lu", 0.5944, 0.7218, 0.764], ["N", 0.0029, 0.6868, 0.908], ["O", 0.145, 0.5201, 0.906], ["Lu", 0.5974, 0.427, 0.7921], ["O", 0.8133, 0.5929, 0.8075], ["O", 0.8482, 0.6692, 0.9613], ["Zr", 0.669, 0.172, 0.8979]]}, "definitions": "The barrier for holes is the channel's valence edge less the insulator's, and that for electrons is the insulator's conduction edge less the channel's. By our own rule, the glass's valence edge passes over one filled level for every 20 anions, which in oxides usually puts it 0.2 to 0.7 eV under the highest, and with nitrogen can put it further. Its conduction edge passes over up to as many empty levels that are spread over fewer than ten atoms.", "run_times": ["r²SCAN and HSE06 on the channel's crystal (4 atoms): 11 s on 16 vCPUs (Intel Xeon).", "melt, quench and vibrations of the glass with PET-MAD, 6 runs (99 atoms): 1,496 to 2,060 s each on 4 vCPUs (AMD EPYC).", "r²SCAN relaxation of the glass in the DFT code, 6 runs (99 atoms): 400 to 1,873 s each on 16 vCPUs (Intel Xeon).", "levels of the glass in the DFT code, once with HSE06 and twice with dielectric-dependent PBE0, 6 runs (99 atoms): 741 to 2,128 s each on 16 vCPUs (Intel Xeon).", "melt and quench of the insulator on the channel with PET-MAD, 10 runs (287 atoms): 1,077 to 1,983 s each on 16 vCPUs (AMD EPYC).", "r²SCAN relaxation of the stack in the DFT code, 10 runs (377 atoms): 534 to 1,652 s each on 16 vCPUs (Intel Xeon)."]}